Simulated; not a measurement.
{"formula": "SeS", "space_group": "C2", "property": "electric field gradients and quadrupole couplings", "method": {"name": "r²SCAN+rVV10", "program": "dft", "known_error": "In our tests on 74 crystals, 83 quadrupole couplings of various elements lay typically 10% from the measured ones, and within 25% four times in five, though small ones can be far off."}, "notes": ["The gradients are for atoms at rest. Vzz is the tensor's principal value of largest size. A coupling is the size of eQVzz/h, for the isotope's tabulated quadrupole moment Q (Stone, IAEA, INDC(NDS)-0833, 2021).", "The remaining notes are on the crystal's structure and ground state.", "The gap in r²SCAN+rVV10 is typically 20 to 30% too narrow, by our tests."], "values": {"sites": {"Se": {"Vzz_1e21_V_per_m2": -56.6, "asymmetry": 0.45}, "S": {"Vzz_1e21_V_per_m2": -23.5, "asymmetry": 0.6, "Vzz_axis": "at 86° to its shortest bond (to S)", "isotope": "33S", "quadrupole_coupling_size_MHz": 39.5, "highest_NQR_line_MHz": 20.9}}}, "structure": {"cell": {"a": 5.407, "b": 8.288, "c": 4.858, "beta": 94.71}, "sites": [["Se", "4c", 0.1917, 0, 0.4232], ["S", "4c", 0.171, 0.7974, 0.0883]], "relaxed_in": "r²SCAN+rVV10", "starting_structure": "a calculated one from the Alexandria database"}, "ground_state": {"method": "r²SCAN+rVV10", "program": "dft", "energy_above_hull_meV_per_atom": 46, "magnetic_order": "none"}, "notes_on_the_results": {"notes": ["By Löwdin's projections, S's p orbital along the axis of Vzz holds 1.79 electrons, and the two across it 1.17 each on average. These counts move charge from anions to cations, so they compare only between sites with like neighbours, and to about 0.03 electron. In our tests such counts followed large changes of a gradient, but not always those of about 10%."]}, "run_times": {"this_property": ["r²SCAN+rVV10 single point with electric field gradients (4 atoms, 360 k-points): 10 s on 4 vCPUs (Intel Xeon).", "r²SCAN+rVV10 single point (4 atoms, 360 k-points): 10 s on 4 vCPUs (AMD EPYC).", "Together these used 80 vCPU-seconds."]}}